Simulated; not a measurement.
{"step": "Al(C2H5)F* → Al(C2H5)* + F*", "face": "RuAl(100)", "about": "Part of a network of reactions for the thermal atomic layer deposition of RuAl on itself. The slab was cut from the crystal at rev-vdW-DF2's lattice (a = 2.993 Å), and is 8.8 Å thick, with its lowest 57% of atoms held and Al outermost. In rev-vdW-DF2 it had the lowest surface energy of 8 endings of 5 low-index faces that aren't polar, each in its smallest cell, at chemical potentials midway between those of the film's equilibria with its two neighbouring solids. In rev-vdW-DF2's tests of this slab with Cl, CO and an adatom, a finer k-mesh than the energies' moved an energy of adsorption by up to 0.02 eV (0.9%), a wider cell (where the site was the same) by 0.02 eV (0.9%), and more held layers by 0.02 eV (1.2%), where the percentages are of those energies' mean size.", "method": "Plane-wave PAW DFT in our DFT code. rev-vdW-DF2 made the structures and vibrations, from starts that learned potentials proposed, and r²SCAN+rVV10, optB88-vdW and RPBE are single points on those structures. optB88-vdW is close kin to rev-vdW-DF2, so their agreement shows little, and RPBE has no dispersion, so it binds large fragments too weakly. A star marks what is adsorbed. Each fragment is alone in its cell on a clean face, where a film that grows is crowded and rough. Energies are electronic, with no zero-point energy unless they say so. The slab is Al48Ru36, with its lowest 48 atoms held, in a cell of 1.07 nm² by 27.5 Å, with a dipole correction. Its k-mesh is 2×2 shifted for structures and 3×3 for energies, which are extrapolated from a Gaussian smearing of 0.2 eV. Each energy had a search for lower electronic states. rev-vdW-DF2's also tested for a magnet, and the other methods have spin only where it found one. Wavenumbers are with the slab held still, so by the reduced mass the stretch of a bond to one of its atoms is too low, by up to about half where that atom is much the lighter. Reactants and products are each at their lowest found, and apart, from runs that aren't among those timed here. Atoms count as bonded within 1.22 times the sum of their covalent radii plus 0.1 Å, and hollows of different stacking aren't told apart.", "search": "The learned potential PET-MAD began 18 scans and 40 guesses with the bonds half made, and refined the lowest, which it also tried at 24 other places. Another learned potential climbed from 32 copies of the lowest tops. DFT tried 4 of the lowest paths, and a lower one may exist. Moves between sites and conformers are taken to be faster than the step. One calculator jumped between all these structures, which is the likely cause of any warning on its trajectory's energy.", "known_errors": ["Against 15 barriers of small molecules on Ru, Rh, Ir and NiAl, derived from measurements (three are those of functionals that match molecular beams, one of them RPBE), the mean absolute error was 0.41 eV (46% of the mean size) in rev-vdW-DF2, 0.50 (55%) in r²SCAN+rVV10, 0.35 (39%) in optB88-vdW and 0.16 (18%) in RPBE. On average rev-vdW-DF2 put the 7 from the gas 0.56 eV (77%) too low, the 5 splittings on the surface 0.29 eV (31%) too low and the 3 recombinations 0.28 eV (22%) too high. In rev-vdW-DF2, 29 differences between them of over 0.2 eV (0.87 on average) were 58% off, and 86% had the right sign. So rev-vdW-DF2 missed our pass mark (0.2 eV and 25%, with differences under 50% off and 85% right in sign). RPBE met it. Trends between faces are barely tested. No measured case had a halogen, a precursor or a large ligand, or was on Mo or a silicide.", "In all 26 whole reactions that were checked against tabulated enthalpies (of metal halides, carbonyls and RuO₄), all four methods put the way from the gaseous precursor to the film too far uphill, by a mean 1.6 to 1.9 eV a molecule (47% to 57% of the mean size). Their spread doesn't show this error, and how it's shared among the steps is unknown.", "A random 162 steps were searched again on PET-MAD alone, about three times as hard and from another seed. In rev-vdW-DF2 its top was over 0.1 eV lower (about 14% of a typical barrier) in 24, and that much higher in 11. Only 10 of the lower ones were converged saddles that lead to the products, and those were at most 0.5 eV lower.", "As a test of the program alone, VASP made r²SCAN+rVV10 single points on the same structures for 1099 steps of smaller fragments without spin. Its barriers differed from our DFT code's by a mean 0.004 eV (0.6% of their mean size), and by at most 0.03."], "outcome": "The top is a saddle that was converged on DFT's forces, with a negative curvature along its mode. DFT relaxations from its two sides gave the structures before and after it. Those could stop at 0.05 eV/Å, so either may be a shelf and no true minimum.", "top_above_the_reactants_eV": {"rev-vdW-DF2": 0.81, "r²SCAN+rVV10": 1.11, "optB88-vdW": 0.81, "RPBE": 0.88, "range": "0.30 eV, 33% of their mean size (0.30 eV without RPBE)"}, "reaction_energy_eV": {"rev-vdW-DF2": 0.61, "r²SCAN+rVV10": 0.89, "optB88-vdW": 0.65, "RPBE": 0.56, "range": "0.33 eV, 49% of their mean size (0.28 eV without RPBE)", "signs": "agree"}, "rates": {"about": "By transition-state theory, at kT/h over the highest in free energy of the top and the two sides, with no tunnelling, diffusion or count of equivalent paths. Where two fragments meet, a constant is per site, and is to be multiplied by both coverages. The adsorbate's atoms vibrate harmonically on a rigid slab, with imaginary modes and those under 50 cm⁻¹ raised to that, which understates the entropy of what is loosely bound.", "°C": [200, 300, 400], "forward": {"rev-vdW-DF2_zero_point_change_to_the_top_eV": -0.05, "rev-vdW-DF2_prefactor_over_the_top_at_300_°C_per_s": "4.8e+12", "log10_rate_constant_per_s": {"rev-vdW-DF2": [4.5, 6.0, 7.0], "r²SCAN+rVV10": [1.3, 3.3, 4.8], "optB88-vdW": [4.5, 6.0, 7.0], "RPBE": [3.8, 5.4, 6.5], "range": [3.2, 2.7, 2.2], "range_without_RPBE": [3.2, 2.7, 2.2]}}, "backward": {"rev-vdW-DF2_zero_point_change_to_the_top_eV": 0.0, "rev-vdW-DF2_prefactor_over_the_top_at_300_°C_per_s": "1.6e+12", "log10_rate_constant_per_s": {"rev-vdW-DF2": [10.1, 10.5, 10.7], "r²SCAN+rVV10": [9.9, 10.3, 10.6], "optB88-vdW": [10.5, 10.8, 11.0], "RPBE": [8.8, 9.4, 9.8], "range": [1.7, 1.4, 1.2], "range_without_RPBE": [0.6, 0.5, 0.4]}}}, "in_rev-vdW-DF2": {"apart": {"Al(C2H5)F*": "Al to 4 Al and 1 Ru; F to 1 Al", "Al(C2H5)*": "Al to 4 Al and 1 Ru; C to 1 Al", "F*": "F to 1 Al"}, "along_the_path": {"before": {"eV_against_the_top_on_the_structures_mesh": -0.56, "parting_Al1–F9_Å": 1.91, "bonded": "Al to 4 Al and 1 Ru; C to 1 Al; F to 1 Al"}, "top": {"eV_against_the_top_on_the_structures_mesh": 0.0, "parting_Al1–F9_Å": 3.69, "bonded": "Al to 2 Al; C to 1 Al; F to 1 Al"}, "after": {"eV_against_the_top_on_the_structures_mesh": -0.19, "parting_Al1–F9_Å": 4.85, "bonded": "Al to 4 Al and 1 Ru; C to 1 Al; F to 1 Al"}}, "at_the_top": {"bonds_to_the_slab_Å": {"Al1–Al(s)": [2.53, 2.76], "C2–Al(s)": [2.46], "F9–Al(s)": [1.72]}, "own_bonds_Å": {"Al1–C2": 2.07, "C2–H3": 1.11, "C2–H4": 1.11, "C2–C5": 1.54, "C5–H6": 1.1, "C5–H7": 1.1, "C5–H8": 1.1}, "bader_charge_e": -1.34, "bader_charges_e": {"Al1": 0.45, "C2": -0.83, "H3": -0.05, "H4": 0.04, "C5": 0.02, "H6": -0.04, "H7": 0.0, "H8": -0.01, "F9": -0.92}, "work_function_eV": {"clean": 3.36, "with_it": 3.75}, "largest_move_of_a_slab_atom_Å": 0.23, "wavenumbers_cm-1": "45i 66 92 109 128 146 156 161 205 265 486 525 529 870 941 969 1166 1189 1356 1357 1426 1440 2779 2898 2912 2954 2975", "structure_Å": "Al1 0.00 0.00 2.17; C2 -0.98 -1.78 2.56; H3 -1.14 -2.71 1.97; H4 -0.19 -2.13 3.26; C5 -2.28 -1.45 3.31; H6 -3.09 -1.18 2.60; H7 -2.65 -2.30 3.90; H8 -2.17 -0.59 4.00; F9 1.73 -3.25 1.95; Al(s) 0.98 0.96 0.05; Al(s) -0.81 -1.65 0.11; Al(s) 1.74 -3.26 0.23"}}, "run_times": ["a search for a fragment's poses with the learned potential PET-MAD (93 atoms): 604 s on 16 vCPUs (Intel Xeon).", "a search for a step's saddles with the learned potential PET-MAD (93 atoms): 1,799 s on 16 vCPUs (AMD EPYC).", "rev-vdW-DF2 search for a saddle and its ends in our DFT code, with the learned potential PET-MAD choosing the steps, 2 runs (93 atoms): 1,016 to 1,197 s each on 16 vCPUs (AMD EPYC, Intel Xeon).", "rev-vdW-DF2 relaxation of a slab in our DFT code (84 atoms): 28 s on 16 vCPUs (AMD EPYC).", "rev-vdW-DF2 single point on a slab in our DFT code, with a search for lower electronic states, 3 runs (84 to 93 atoms): 16 to 296 s each on 16 vCPUs (AMD EPYC).", "r²SCAN+rVV10 single point on a slab in our DFT code, with a search for lower electronic states, 2 runs (84 to 93 atoms): 105 to 205 s each on 16 vCPUs (AMD EPYC).", "optB88-vdW single point on a slab in our DFT code, with a search for lower electronic states, 2 runs (84 to 93 atoms): 30 to 43 s each on 16 vCPUs (AMD EPYC).", "RPBE single point on a slab in our DFT code, with a search for lower electronic states, 2 runs (84 to 93 atoms): 25 to 31 s each on 16 vCPUs (AMD EPYC).", "searches for saddles and their ends with a learned potential, and not DFT (93 atoms): 33 s on one shared H100.", "rev-vdW-DF2 force constants of an adsorbate by finite differences in our DFT code, 2 runs (93 atoms): 388 to 725 s each on 16 vCPUs (AMD EPYC, Intel Xeon)."]}